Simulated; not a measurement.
{"formula": "HfB12", "space_group": "Fm-3m", "property": "dilute substitutional solute", "of": {"solute": "Si"}, "method": {"name": "r²SCAN supercell, relaxed in a fixed cell and corrected for its strain", "program": "dft", "known_error": "In pure non-magnetic metals, plain r²SCAN missed 22 measured heats of solution by 0.13 eV on average and up to 0.5, 32 changes of volume by 0.6 Å³ and up to 3.8, with transition metals' the worst, and 18 bindings with a vacancy by 0.07 eV and up to 0.2, and all three heats at saturation were 0.3 to 0.7 eV too high; no compound was checked."}, "notes": ["One atom of Si took the place of one of B or Hf in a supercell of 104 atoms that repeats every 10.4 Å, and the atoms were relaxed in the fixed cell. Each of two unlike sites was calculated.", "The values leave out spin–orbit coupling."], "caution": "Some of these results are doubtful; see the notes after them.", "structure": {"cell": {"a": 7.373}, "sites": [["Hf", "4a", 0, 0, 0], ["B", "48i", 0.5, 0.1698, 0.1698]], "relaxed_in": "r²SCAN", "starting_structure": "a calculated one from the Materials Project"}, "values": {"replaces": "B", "heat_of_solution_from_its_element_eV": 1.81, "chemical_potential_of_the_replaced_atom_for_that_heat_from_its_element_eV": 0.0, "heat_of_solution_at_saturation_eV": 1.99, "change_of_volume_Å3_per_solute_atom": 8.4, "strongest_binding_with_a_neighbouring_vacancy_eV": null}, "ground_state": {"method": "r²SCAN", "program": "dft", "energy_above_hull_meV_per_atom": 52, "magnetic_order": "none"}, "notes_on_the_results": {"notes": ["With a lone vacancy of B, a check fails. It seems to shift the Fermi level of so small a supercell, which can make its energy far too high. So any figure below for the binding energy is only as calculated, and doesn't count as a value.", "Its heat of solution on B is 1.81 eV, counted from Si (space group Fd-3m). By these energies the host lies above a mixture of other phases, and so can't grow in equilibrium. The conditions that those would set stand in for its growth, with a chemical potential, counted from the element at 0 K, of 0.00 eV for B. The heat would be 2.55 eV on Hf. At saturation the heat on B is 1.99 eV, with chemical potentials, counted from the elements at 0 K, of −0.17 eV for Si and 0.00 eV for B, in equilibrium with elemental B and solid SiB₃ from the Materials Project. The higher the heat at saturation, the less dissolves. The host lies 52 meV per atom above its competing phases of other formulas, and is taken as level with them for the chemical potentials, which is a convention: setting them by the host and some of those phases could move a heat by many times that much.", "With the Si on B, relaxing moves the nearest atoms: 5 B by 0.15 to 0.27 Å outwards. The Si ends 0.09 Å off the site, and as nearest neighbours has 5 B at 1.90 to 2.03 Å. By the cell's stress and the host's bulk modulus, each atom of Si would swell the crystal by 8.4 Å³, or 109% of a mean atom's volume. For the fixed cell's strain, 0.04 eV has been taken off its energy there. For a large misfit, larger cells changed the heats by up to 0.2 eV in our three tests, and may change them by more. Relaxed again without the solute, the supercell stays 0.13 eV above the undistorted crystal, so the solute is set against the undistorted one, with only 0.05 eV taken off for that. This state has no moments, and no run started with one on the solute.", "On Hf the Si would change the volume by +1.3 Å³, ends 0.65 Å off the site, and has 8 B at 2.13 to 2.47 Å.", "Its binding energy with a vacancy of B at 1.77 Å is 1.83 eV, so they attract. There the Si, which is on B, moves 0.88 Å towards the empty site, which is 50% of the way. With other neighbours it is 0.99 eV for B at 1.67 Å. Each is counted from the solute and the vacancy in cells of their own, with every cell corrected for its strain. Each cell is also set against the host as that relaxes once the cell's defects are undone. Against the undistorted host, the binding of 1.83 eV would be 1.88 eV.", "A vacancy of B at 1.77 Å gains 1.83 eV beside the Si, and alone takes only 1.31 eV in the growth for which the heat of solution is given. So by these energies, which have failed a check, the Si would make its own vacancy, and dissolve more cheaply than the heat of solution says, which is for the lone atom.", "No site between the atoms was calculated. Each cell was relaxed again after the Si, or a lone vacancy's neighbour, had been pushed 0.3 Å off its place, so that no symmetry could hold it. That lowered the cell's energy by 0.18 eV for the lone Si on B, 0.85 eV for the lone Si on Hf, 0.26 eV for the pair with a vacancy of B at 1.67 Å and 1.41 eV for the lone vacancy of B, and the results above are for those forms. A lower form may still have been missed. Zero-point motion and the entropy of vibrations are left out."]}, "run_times": {"this_property": ["Choice of a supercell: 3 s on 16 vCPUs (AMD EPYC).", "r²SCAN single point (13 atoms, 12×12×12 k-mesh): 10 s on 4 vCPUs (AMD EPYC).", "r²SCAN single point, 2 runs (13 atoms, 12×12×12 k-mesh): 10 to 11 s each on 4 vCPUs (AMD EPYC).", "r²SCAN single point, 17 runs (6×6×6 k-mesh): from 26 s to 5.1 min (both of those: 104 atoms) on 16 vCPUs (AMD EPYC), summing to 60 min.", "r²SCAN relaxation in a fixed cell, 19 runs (3×3×3 k-mesh): from 12 s (104 atoms, 4 steps) to 3.6 min (103 atoms, 23 steps) on 16 vCPUs (AMD EPYC), summing to 26 min.", "Together these used 23 vCPU-hours.", "Its runs, timed or not, include those on the perfect crystal, but not any shared ones behind its elements' energies and its competing phases."]}}